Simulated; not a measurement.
{"formula": "Cs6CdBr8", "space_group": "Fm-3m", "property": "band gap", "method": {"name": "HSE06, without phonons or spin–orbit coupling, but for the values that name the coupling", "program": "dft"}, "notes": ["The change that spin–orbit coupling makes to the gap is from HSE06 made self-consistent with it."], "caution": "The crystal's structure or ground state is in some doubt; see the notes after the results.", "structure": {"cell": {"a": 14.176}, "sites": [["Cs", "24d", 0, 0.25, 0.25], ["Cd", "4a", 0, 0, 0], ["Br", "8c", 0.25, 0.25, 0.25], ["Br", "24e", 0.1997, 0, 0]], "relaxed_in": "r²SCAN+rVV10", "starting_structure": "a calculated one, made by putting other elements into a structure from the Materials Project or the Crystallography Open Database and relaxing it with the learned potential PET-OMat"}, "values": {"band_gap_eV": 4.52, "gap_type": "indirect", "valence_top_at": "L", "conduction_bottom_at": "Γ", "least_direct_gap_eV": 4.57, "least_direct_gap_at": "Γ", "band_gap_with_spin_orbit_eV": 4.38, "valence_top_with_spin_orbit_at": "X", "least_direct_gap_with_spin_orbit_eV": 4.48}, "ground_state": {"method": "r²SCAN+rVV10", "program": "dft", "energy_above_hull_meV_per_atom": 66, "band_gap_eV": 3.85, "magnetic_order": "none"}, "notes_on_the_results": {"notes": ["The remaining notes are on the crystal's structure and ground state.", "Another structure of this formula, one from Alexandria in space group R-3, lies 23 meV per atom below the crystal."], "on_the_method": {"known_error": "In our tests on ten ionic halides to which it gave 4 to 6 eV, HSE06 was 1.1 to 2.6 eV narrower than the measured band gap."}}, "run_times": {"this_property": ["HSE06 single point with band energies (15 atoms, 2×2×2 k-mesh, bands at 1 k-point): 6 s on 16 vCPUs (AMD EPYC).", "r²SCAN+SOC single point with band energies (15 atoms, 2×2×2 k-mesh, with a search for the band edges over many further k-points): 10 s on 16 vCPUs (Intel Xeon).", "HSE06+SOC single point (15 atoms, 2×2×2 k-mesh): 40 s on 16 vCPUs (AMD EPYC).", "r²SCAN single point, 2 runs (15 atoms): 6 s (16 k-points) and 8 s (4×4×4 k-mesh) on 4 vCPUs (AMD EPYC).", "r²SCAN single point with band energies, 2 runs (15 atoms, 16 k-points, bands at 8 k-points): 8 s each on 4 vCPUs (AMD EPYC).", "Together these used 17 vCPU-minutes."]}}